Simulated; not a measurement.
{"material": "P4/mmm CuAu(110) on Fm-3m Rb₂PbCl₆(111)", "family": "metals on semiconductors and insulators", "design": {"substrate": "Rb2PbCl6", "film": "CuAu", "fit": 1}, "method": "One abrupt interface between two stoichiometric slabs in vacuum, at 0 K, with the film strained to the substrate. Indices are on the axes of each space group's standard setting. Each crystal was relaxed beforehand in r²SCAN+rVV10 in VASP. The learned potential PET-MAD ranked its faces and endings, and with D3 chose the arrangement, and but for magnetic metals and some other magnets set the film's thinning and inner displacements and each slab's far face, which DFT holds as they are. r²SCAN+rVV10 in our DFT code (PAW, 480 eV, dipole correction) relaxed up to 6 Å on each side of the interface, and the same atoms of each slab alone, for up to three pairs of endings. The values are those of the pair with the highest work of separation less the cost of its two cuts, which is the potential's less what the bare slabs gain in DFT. Band edges are those of the unstrained bulk crystals in HSE06, plus any spin–orbit shift from r²SCAN in VASP, lined up by the atoms' potentials in each slab's middle, and followed to the interface along any field there.", "check_against_measurements": {"summary": "The barriers were compared with published measurements on 249 pairs, whatever face was measured and with a pair's two barriers related by its measured gap, and were 0.45 eV off for electrons and 0.53 for holes (root mean square), with the largest misses on wide gaps. Their differences between two substrates under one metal beat predicting none, though for electrons only narrowly without the gaps of over 5 eV, but those between two metals on one substrate didn't: they were 0.44 eV off against 0.38, though 70% of those measured at 0.2 eV or more had the right sign. The works were compared with those of 62 pairs, mostly from liquid drops on ceramics or glass and then raised by 28% (the median by which the solid metals' calculated surface energies exceed their liquids' measured surface tensions), and were 0.76 J/m² too high on average, most of all on nitrides, SiC and diamond, and their differences were worse than predicting none (1.04 against 0.54 J/m²). The dipole is unchecked. Where two metals' barriers were calculated to differ by 0.65 eV or more, the measured difference was typically a third of that, so a ranking of metals is the calculation's, and may not hold in real contacts. The 25 electron barriers that were calculated at 0.6 eV or less, with 1.5 eV or more for holes, were 0.5 eV too low on average. About a fifth of the library was added after this comparison: most of its magnets, ordered alloys and semimetals, every crystal of over 24 atoms, and those with Pr, Nd or a noble gas. Eleven electron barriers with those metals, seven of them Cr's, were then 0.77 eV off, or 0.43 without Cr on BN, which was 2.2 eV too low. Three more were stopped unfinished.", "properties": {"electron barrier": {"bar": "missed, with an error in a change of substrate of 0.63 eV, against a bar of 0.40 and 1.31 for predicting no change", "least_change_taken_as_resolved": "0.65 eV"}, "hole barrier": {"bar": "missed, with an error in a change of substrate of 0.80 eV, against a bar of 0.40 and 1.71 for predicting no change", "least_change_taken_as_resolved": "0.8 eV"}}, "failed": {"a barrier's change between two metals on one substrate": "an error of 0.44 eV, against a bar of 0.40 and 0.38 for predicting no change", "work of separation": "an error in a change of 1.04 J/m², against a bar of 0.45 and 0.54 for predicting no change"}}, "warnings": ["Nothing tests how far the two crystals would react in time, or whether this interface could be grown. Other faces, endings or oxygen contents can give very different values."], "caution": "Some of these results are doubtful; see the notes after them.", "substrate": {"formula": "Rb2PbCl6", "space_group": "Fm-3m", "face": "(111)", "cells_in_the_ending": 1, "outer_planes_before_relaxing": "RbCl₃, Pb at 1.5 Å, RbCl₃ at 2.9 Å", "on_the_relaxed_bare_face": "each element's outermost atom lies at a depth of 0.0 Å for Cl, 0.3 Å for Rb and 1.4 Å for Pb", "hse06_gap_eV": 2.28, "r2scan_rvv10_gap_without_spin_orbit_coupling_eV": 1.46, "spin_orbit_coupling_included": true, "bare_ionisation_energy_eV": 7.91, "bare_electron_affinity_eV": 5.63}, "film": {"formula": "CuAu", "space_group": "P4/mmm", "face": "(110)", "cells_in_the_ending": 1, "outer_planes_before_relaxing": "CuAu, CuAu at 2.0 Å", "on_the_relaxed_bare_face": "each element's outermost atom lies at a depth of 0.0 Å for Au and 0.1 Å for Cu", "note": "The lattice lengths are the unstrained crystal's, and the bare levels the strained film's.", "bare_work_function_eV": 4.89}, "fit": "6 cells of CuAu(110) on 2 of Rb₂PbCl₆(111), with [001] along [10-1], in 89.1 Å² and 144 atoms; the film is strained by +4.6% and +1.0% in the plane and −3.7% along its normal", "values": {"electron_barrier_eV": -0.11, "hole_barrier_eV": 2.39, "work_of_separation_J_per_m2": 1.29, "shortest_distance_across_A": 2.24, "interface_dipole_eV": -0.63}, "standard_errors": {"electron_barrier_eV": 0.2, "hole_barrier_eV": 0.2, "interface_dipole_eV": 0.2}, "definitions": {"electron_barrier_eV": "The substrate's conduction edge less the Fermi level.", "hole_barrier_eV": "The Fermi level less the substrate's valence edge.", "work_of_separation_J_per_m2": "The energy to part the interface into two relaxed slabs, with the film still strained.", "shortest_distance_across_A": "The shortest distance between an atom of the substrate and one of the film.", "interface_dipole_eV": "How far joining raises the film's levels against the substrate's, from where a common vacuum level puts them.", "standard_errors": "Rough allowances for tied endings, a field in a slab, charge in r²SCAN's bands or a semimetal's gap on the k-mesh. They aren't statistical, and leave out the method's own error."}, "search": ["the learned potential PET-MAD, with D3's dispersion, relaxed 32 placings, and has a work of separation of 1.42 J/m² for this one", "Rb₂PbCl₆ ends, before relaxing and in one cell of its face, in RbCl₃, Pb at 1.5 Å, RbCl₃ at 2.9 Å", "CuAu ends, before relaxing and in one cell of its face, in CuAu, CuAu at 2.0 Å", "CuAu's (110) is (100) on the fcc-like axes that are often used for it"], "other_endings": [], "bonding": "shortest distance across 2.24 Å (Cu–Cl, the film's atom first); contacts within 1.17 times their covalent radii and 0.7 Å of both atoms' shortest: Cu–Cl 6.7 per nm² at 2.24–2.29 Å, Au–Cl 1.1 per nm² at 2.73 Å, Au–Rb 2.2 per nm² at 3.74–3.84 Å", "structure": {"cell_A": [[7.171, 0.0, 0.0], [0.0, 12.42, 0.0], [0.0, 0.0, 48.0]], "symbols": "Rb Cl Cl Cl Pb Cl Cl Cl Rb Rb Cl Cl Cl Pb Cl Cl Cl Rb Rb Cl Cl Cl Pb Cl Cl Cl Rb Rb Cl Cl Cl Pb Cl Cl Cl Rb Rb Cl Cl Cl Pb Cl Cl Cl Rb Rb Cl Cl Cl Pb Cl Cl Cl Rb Rb Cl Cl Cl Pb Cl Cl Cl Rb Rb Cl Cl Cl Pb Cl Cl Cl Rb Cu Au Cu Au Cu Au Cu Au Cu Au Cu Au Cu Au Cu Au Cu Au Cu Au Cu Au Cu Au Cu Au Cu Au Cu Au Cu Au Cu Au Cu Au Cu Au Cu Au Cu Au Cu Au Cu Au Cu Au Cu Au Cu Au Cu Au Cu Au Cu Au Cu Au Cu Au Cu Au Cu Au Cu Au Cu Au Cu Au", "substrate_atoms": 72, "positions_from_the_learned_potential_A": [[0.0, 4.14, 7.35], [5.35, 1.05, 7.09], [3.58, 4.12, 7.08], [1.81, 1.06, 7.08], [0.0, 0.0, 8.49], [5.36, 5.19, 10.01], [7.17, 2.05, 10.01], [1.81, 5.19, 10.01], [3.59, 2.07, 10.06], [0.0, 0.0, 12.96], [1.79, 3.1, 12.97], [3.59, 0.0, 12.97], [5.38, 3.1, 12.97], [3.59, 2.07, 14.43], [5.38, 1.04, 15.89], [3.59, 4.14, 15.89], [1.79, 1.04, 15.89], [0.0, 4.14, 15.89], [3.59, 2.07, 18.82], [5.38, 5.17, 18.82], [0.0, 2.07, 18.82], [1.79, 5.17, 18.82], [0.0, 4.14, 20.28], [1.79, 3.11, 21.75], [7.17, 6.21, 21.75], [5.38, 3.11, 21.75], [0.0, 0.0, 21.75], [7.15, 4.45, 24.45], [4.94, 0.49, 24.87], [3.98, 4.01, 25.09], [1.31, 1.61, 24.95], [6.97, 0.12, 26.44], [6.17, 6.23, 29.06], [6.19, 2.42, 28.93], [2.41, 4.1, 29.11], [3.43, 1.7, 27.33], [3.59, 10.35, 7.35], [1.76, 7.26, 7.09], [7.17, 10.33, 7.08], [5.4, 7.27, 7.08], [3.59, 6.21, 8.49], [1.78, 11.4, 10.01], [3.58, 8.26, 10.01], [5.4, 11.4, 10.01], [0.0, 8.28, 10.06], [3.59, 6.21, 12.96], [5.38, 9.31, 12.97], [7.17, 6.21, 12.97], [1.79, 9.31, 12.97], [0.0, 8.28, 14.43], [1.79, 7.25, 15.89], [7.17, 10.35, 15.89], [5.38, 7.25, 15.89], [3.59, 10.35, 15.89], [0.0, 8.28, 18.82], [1.79, 11.38, 18.82], [3.59, 8.28, 18.82], [5.38, 11.38, 18.82], [3.59, 10.35, 20.28], [5.38, 9.32, 21.75], [3.59, 12.42, 21.75], [1.79, 9.32, 21.75], [3.59, 6.21, 21.75], [3.62, 10.02, 24.4], [1.9, 7.08, 25.17], [0.43, 10.54, 24.88], [5.47, 7.37, 25.15], [3.79, 6.06, 26.69], [1.92, 11.69, 28.94], [2.76, 8.03, 29.1], [5.44, 10.87, 28.96], [0.16, 8.68, 27.39], [6.01, 5.13, 40.82], [0.63, 7.2, 40.92], [6.01, 7.2, 38.97], [0.63, 5.13, 38.92], [6.01, 5.13, 36.97], [0.63, 7.2, 36.97], [6.01, 7.2, 35.02], [0.63, 5.12, 35.01], [6.01, 5.12, 33.03], [0.64, 7.19, 33.07], [6.03, 7.22, 31.08], [0.61, 5.1, 31.13], [6.01, 0.99, 40.82], [0.63, 3.06, 40.92], [6.01, 3.06, 38.97], [0.63, 0.99, 38.92], [6.01, 0.99, 36.97], [0.63, 3.06, 36.97], [6.01, 3.05, 35.02], [0.64, 0.99, 35.0], [6.01, 0.96, 33.01], [0.62, 3.05, 33.04], [5.97, 3.02, 31.06], [0.64, 0.99, 31.08], [6.01, 9.27, 40.82], [0.63, 11.34, 40.92], [6.01, 11.34, 38.97], [0.63, 9.27, 38.92], [6.01, 9.27, 36.97], [0.63, 11.34, 36.97], [6.0, 11.34, 35.01], [0.63, 9.28, 35.0], [6.0, 9.26, 33.02], [0.61, 11.35, 33.04], [6.05, 11.35, 31.05], [0.6, 9.27, 31.13], [2.42, 5.13, 40.82], [4.22, 7.2, 40.92], [2.42, 7.2, 38.97], [4.22, 5.13, 38.92], [2.42, 5.13, 36.97], [4.22, 7.2, 36.97], [2.43, 7.2, 35.02], [4.21, 5.13, 35.0], [2.42, 5.14, 33.01], [4.22, 7.21, 33.05], [2.38, 7.18, 31.12], [4.24, 5.13, 31.14], [2.42, 0.99, 40.82], [4.22, 3.06, 40.92], [2.42, 3.06, 38.97], [4.22, 0.99, 38.92], [2.42, 0.99, 36.97], [4.22, 3.06, 36.97], [2.43, 3.06, 35.0], [4.21, 0.98, 34.99], [2.42, 1.01, 32.99], [4.24, 3.05, 33.05], [2.45, 3.01, 31.09], [4.2, 0.97, 31.1], [2.42, 9.27, 40.82], [4.22, 11.34, 40.92], [2.42, 11.34, 38.97], [4.22, 9.27, 38.92], [2.42, 9.27, 36.97], [4.22, 11.34, 36.97], [2.42, 11.34, 35.0], [4.22, 9.27, 35.01], [2.43, 9.28, 33.01], [4.19, 11.33, 33.04], [2.43, 11.34, 31.07], [4.25, 9.28, 31.1]], "relaxed_positions_A": [[0.0, 4.14, 7.35], [5.35, 1.05, 7.09], [3.58, 4.12, 7.08], [1.81, 1.06, 7.08], [0.0, 0.0, 8.49], [5.36, 5.19, 10.01], [7.17, 2.05, 10.01], [1.81, 5.19, 10.01], [3.59, 2.07, 10.06], [0.0, 0.0, 12.96], [1.79, 3.1, 12.97], [3.59, 0.0, 12.97], [5.38, 3.1, 12.97], [3.59, 2.07, 14.43], [5.38, 1.04, 15.89], [3.59, 4.14, 15.89], [1.79, 1.04, 15.89], [0.0, 4.14, 15.89], [3.59, 2.07, 18.82], [5.38, 5.17, 18.82], [0.0, 2.07, 18.82], [1.79, 5.17, 18.82], [0.0, 4.14, 20.28], [1.79, 3.11, 21.75], [7.17, 6.21, 21.75], [5.38, 3.11, 21.75], [0.0, 0.0, 21.75], [7.21, 4.45, 24.48], [4.94, 0.51, 24.86], [3.99, 4.0, 25.08], [1.34, 1.58, 24.95], [6.97, 0.11, 26.45], [6.21, 6.21, 29.05], [6.29, 2.43, 28.87], [2.45, 4.15, 29.1], [3.45, 1.68, 27.37], [3.59, 10.35, 7.35], [1.76, 7.26, 7.09], [7.17, 10.33, 7.08], [5.4, 7.27, 7.08], [3.59, 6.21, 8.49], [1.78, 11.4, 10.01], [3.58, 8.26, 10.01], [5.4, 11.4, 10.01], [0.0, 8.28, 10.06], [3.59, 6.21, 12.96], [5.38, 9.31, 12.97], [7.17, 6.21, 12.97], [1.79, 9.31, 12.97], [0.0, 8.28, 14.43], [1.79, 7.25, 15.89], [7.17, 10.35, 15.89], [5.38, 7.25, 15.89], [3.59, 10.35, 15.89], [0.0, 8.28, 18.82], [1.79, 11.38, 18.82], [3.59, 8.28, 18.82], [5.38, 11.38, 18.82], [3.59, 10.35, 20.28], [5.38, 9.32, 21.75], [3.59, 12.42, 21.75], [1.79, 9.32, 21.75], [3.59, 6.21, 21.75], [3.63, 10.03, 24.44], [1.94, 7.1, 25.18], [0.41, 10.51, 24.87], [5.52, 7.38, 25.17], [3.83, 6.05, 26.71], [1.88, 11.62, 28.85], [2.89, 8.01, 29.05], [5.41, 10.92, 28.9], [0.22, 8.71, 27.44], [5.99, 5.13, 40.79], [0.61, 7.19, 40.89], [5.99, 7.2, 38.94], [0.61, 5.13, 38.89], [5.99, 5.13, 36.94], [0.61, 7.2, 36.94], [5.99, 7.2, 34.98], [0.61, 5.12, 34.97], [5.99, 5.11, 32.99], [0.63, 7.19, 33.03], [6.01, 7.24, 31.07], [0.6, 5.1, 31.08], [5.99, 0.99, 40.79], [0.61, 3.05, 40.89], [5.99, 3.06, 38.94], [0.61, 0.99, 38.89], [5.99, 0.99, 36.94], [0.61, 3.06, 36.94], [5.99, 3.05, 34.99], [0.62, 1.0, 34.97], [6.0, 0.94, 32.96], [0.58, 3.05, 32.99], [5.95, 3.0, 31.0], [0.64, 0.99, 31.02], [5.99, 9.27, 40.79], [0.61, 11.33, 40.89], [5.99, 11.34, 38.94], [0.61, 9.27, 38.89], [5.99, 9.27, 36.94], [0.61, 11.34, 36.94], [5.99, 11.35, 34.96], [0.61, 9.28, 34.97], [5.97, 9.24, 33.01], [0.6, 11.36, 33.0], [6.02, 11.38, 31.01], [0.57, 9.27, 31.12], [2.4, 5.13, 40.79], [4.2, 7.19, 40.89], [2.4, 7.2, 38.94], [4.2, 5.13, 38.89], [2.41, 5.13, 36.94], [4.2, 7.2, 36.94], [2.41, 7.2, 34.98], [4.19, 5.13, 34.97], [2.4, 5.15, 32.98], [4.19, 7.21, 33.0], [2.35, 7.21, 31.08], [4.22, 5.14, 31.09], [2.4, 0.99, 40.79], [4.2, 3.05, 40.89], [2.4, 3.06, 38.94], [4.2, 0.99, 38.89], [2.41, 0.99, 36.94], [4.2, 3.06, 36.94], [2.41, 3.05, 34.95], [4.2, 0.98, 34.96], [2.39, 1.03, 32.98], [4.25, 3.06, 33.01], [2.43, 3.0, 31.08], [4.16, 0.97, 31.08], [2.4, 9.27, 40.79], [4.2, 11.33, 40.89], [2.4, 11.34, 38.94], [4.2, 9.27, 38.89], [2.41, 9.27, 36.94], [4.2, 11.34, 36.94], [2.4, 11.34, 34.96], [4.2, 9.27, 34.98], [2.42, 9.31, 32.98], [4.18, 11.33, 32.99], [2.4, 11.32, 31.02], [4.25, 9.29, 31.04]], "largest_force_eV_per_A": 0.031}, "notes_on_the_results": {"known_limit": "Against measurements of liquid metals on crystals with a gap, this method's works of separation did worse than predicting no change. They are those of ideal, clean faces, and can be many times the measured ones, above all on diamond, SiC and nitrides. Our DFT code often warns that a k-mesh, which is shifted off Γ, lacks the crystal's symmetry. For 107 bulk crystals with that warning, the HSE06 gaps were within 0.1 eV of VASP's. Its effect on the slabs is untested. ", "warnings": ["The Fermi level has reached r²SCAN's own conduction band, whose carriers hold it back, so the barriers are less sure. The edges are read just behind the relaxed atoms.", "A negative barrier's size isn't reliable, since the edges were corrected after the charge had settled, and the k-mesh misses the band's extremum. It means that there is little or no barrier, and that the other is about the gap.", "The joined cell has rearranged, moving an atom of Cl in Rb₂PbCl₆ by 2.0 Å, and another search could end elsewhere.", "The crystals have begun to react or mix, and the values include that. These atoms have lost at least half of their shortest bonds to their own crystal, and are bonded to the other: 5 Cl of Rb₂PbCl₆ (from Pb to Cu).", "The calculated cell of CuAu differs in shape from its measured one by over 5%, so the fit and the strains may not be the real crystal's."]}, "run_times": ["structure search with the learned potential PET-MAD and D3 (144 atoms): 341 s on 16 vCPUs (AMD EPYC).", "r²SCAN+rVV10 potentials and edges of a bulk crystal in our DFT code (9 atoms): 5 s on 16 vCPUs (AMD EPYC).", "HSE06 band edges of a bulk crystal in our DFT code (9 atoms): 6 s on 16 vCPUs (AMD EPYC).", "r²SCAN+rVV10 relaxation of a slab in our DFT code, 3 runs (72 to 144 atoms): 21 to 434 s each on 16 vCPUs (AMD EPYC).", "r²SCAN+rVV10 single point of a slab in our DFT code (144 atoms): 200 s on 60 vCPUs (Intel Xeon).", "r²SCAN+rVV10 single point of a slab in our DFT code, 2 runs (72 atoms): 133 to 262 s each on 16 vCPUs (AMD EPYC, Intel Xeon)."]}